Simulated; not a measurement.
{"formula": "Rb3BiNp2Te6", "space_group": "C2/m", "property": "magnetic ground state among collinear orders", "method": {"name": "r²SCAN+rVV10", "program": "dft", "known_error": "On compounds of Ce, Yb and the actinides in our tests, it told rightly whether a magnet has a net moment or is an antiferromagnet in 29 of 41, and gave moments to 30 of 43 that have no magnetic order."}, "notes": ["The moments are spins alone, and a site's is that within a sphere whose radius is about 0.4 of its atom's shortest bond.", "A label such as Te1 counts that element's sites, in the structure's order.", "The values with spin–orbit coupling rest on a further run, with no atom moved and the spins started along c. All the others leave it out. A small change in an actinide's spin doesn't show that the coupling matters little.", "A partly filled 5f shell has several states in r²SCAN, and a calculation can end in one that is up to 0.1 eV per atom above the lowest, with another gap and another ranking of the magnetic orders.", "The moments on neptunium are the spins alone, without the orbital moment, which opposes the spin and is usually as large or larger. The real moments on neptunium, and their order, may be quite different, or they may vanish.", "The ground state's band edges weren't searched for again with spin–orbit coupling, so its gap with that may be too wide. The ground state's two gaps alone don't show whether spin–orbit coupling has inverted the bands.", "With moments on an open 5f shell, the gap in r²SCAN+rVV10 was typically one to two thirds of HSE06's in our tests, both without spin–orbit coupling, which may narrow them.", "With spin–orbit coupling a gap in r²SCAN+rVV10 is usually too narrow, unless the bands are inverted, so it needn't be nearer the real one than the gap without."], "caution": "Some of these results are doubtful; see the notes after them.", "values": {"magnetic_order": "antiferromagnetic", "kind_of_order_is_decided_in_this_method": true, "net_moment_μB_per_formula_unit": 0.0, "site_moments_μB": {"Np": [3.86, -3.86], "Te1": [0.03, -0.03], "Te2": [0.03, -0.03, 0.0]}, "with_spin_orbit": {"sizes_of_spin_moments_μB": {"Np": 3.72}}, "without_it_on_the_same_k_points": {"sizes_of_spin_moments_μB": {"Np": 3.86}}, "list_of_orders": [{"order": "the ground state's order (spins opposed in 1/3 of the Np–Np pairs at 4.60 Å and all at 8.86 Å)", "energy_meV_per_magnetic_atom": -51}, {"order": "spins opposed in 1/3 of the Np–Np pairs at 4.60 Å and none at 8.86 Å", "energy_meV_per_magnetic_atom": -51}, {"order": "spins opposed in 2/3 of the Np–Np pairs at 4.60 Å and none at 8.86 Å", "energy_meV_per_magnetic_atom": -42}, {"order": "spins opposed in 2/3 of the Np–Np pairs at 4.60 Å and all at 8.86 Å", "energy_meV_per_magnetic_atom": -42}, {"order": "spins opposed in all of the Np–Np pairs at 4.60 Å and all at 8.86 Å", "energy_meV_per_magnetic_atom": -40}, {"order": "parallel spins", "energy_meV_per_magnetic_atom": 0}]}, "structure": {"cell": {"a": 7.967, "b": 13.865, "c": 8.836, "beta": 107.67}, "sites": [["Rb", "2a", 0, 0, 0], ["Rb", "4g", 0, 0.3332, 0], ["Bi", "2d", 0, 0.5, 0.5], ["Np", "4h", 0, 0.1662, 0.5], ["Te", "4i", 0.2364, 0, 0.706], ["Te", "8j", 0.2344, 0.3341, 0.7057]], "relaxed_in": "r²SCAN+rVV10", "starting_structure": "a calculated one from the Alexandria database"}, "ground_state": {"method": "r²SCAN+rVV10", "program": "dft", "energy_above_hull_meV_per_atom": 6}, "notes_on_the_results": {"notes": ["By their coarse meshes of k-points, the list's energies can be several meV off.", "Spins are opposed in 1/3 of the Np–Np pairs at 4.61 Å. The spins form (1 1 −1) layers 2.0 to 4.1 Å apart, two up and two down.", "This is the lowest state found from 12 collinear starts. The list's distances and energies, per Np, are from rougher runs with fewer k-points, on the structure relaxed from parallel spins. With the two compared states relaxed and with the full k-points, this state lies 0.6 meV per Np below parallel spins. The list leaves out further states, from −40 up.", "In its magnetic order, a distortion strains the crystal by up to 0.5% and shifts atoms by up to 0.01 Å, which is averaged out in the structure that is given.", "The list's differences are far larger than the final runs', so its states probably have other fillings of the orbitals, and those differences aren't couplings of the spins."]}}